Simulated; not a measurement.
{"formula": "C15H9NO3", "space_group": "P-1", "property": "relaxed structure and formation energy", "method": {"name": "r²SCAN+rVV10", "program": "dft", "known_error": "On molecular and organic crystals with hydrogen in our tests, none with a Hubbard U, it put 14 formation energies 0.1 eV per atom below their measured enthalpies, and made volumes 5% too small, on average. Its competing phases and elements may have used any of our builds. Put on one zero, their energies agreed within 0.13 meV per atom in nine of ten, but about one magnetic run in fifty ended in another state."}, "notes": ["The hull is built from a list of measured and predicted phases of these elements, in the same method. Most of those were relaxed by a learned potential and then loosely by DFT, which in a few left the potential's cell as it was.", "The formation energy leaves out zero-point energy, which matters with so much hydrogen.", "The cohesive energy is relative to free atoms, and not to free molecules.", "An organic compound can lie far above the hull and still keep, since its bonds change only over high barriers.", "The groups are judged by their atoms' distances, and leave out bonds to metals.", "A label such as C1 counts that element's sites, in the structure's order.", "The formation energy is relative to graphite, H₂ molecules, O₂ molecules and N₂ molecules.", "Our list of phases has no other structure of this formula, so none was compared.", "In a crystal of molecules, the gap in r²SCAN+rVV10 was typically 35 to 45% narrower than by G₀W₀ in our tests."], "structure": {"cell": {"a": 6.621, "b": 8.628, "c": 9.923, "alpha": 111.6, "beta": 99.77, "gamma": 92.56}, "sites": [["C", "2i", 0.1214, 0.2947, 0.0329], ["C", "2i", 0.17, 0.3431, 0.1928], ["C", "2i", 0.1846, 0.2213, 0.257], ["C", "2i", 0.1963, 0.5137, 0.2858], ["C", "2i", 0.2141, 0.8093, 0.3367], ["C", "2i", 0.2246, 0.2627, 0.4084], ["C", "2i", 0.2347, 0.5515, 0.4356], ["C", "2i", 0.2504, 0.4334, 0.5008], ["C", "2i", 0.2561, 0.8488, 0.5024], ["C", "2i", 0.2897, 0.5295, 0.659], ["C", "2i", 0.2955, 0.7019, 0.6816], ["C", "2i", 0.3168, 0.4845, 0.7816], ["C", "2i", 0.3243, 0.829, 0.8204], ["C", "2i", 0.3479, 0.6115, 0.9214], ["C", "2i", 0.3509, 0.7803, 0.9402], ["H", "2i", 0.0759, 0.8658, 0.3098], ["H", "2i", 0.0997, 0.3992, 0.9951], ["H", "2i", 0.1563, 0.0911, 0.1807], ["H", "2i", 0.234, 0.167, 0.455], ["H", "2i", 0.3116, 0.3533, 0.7678], ["H", "2i", 0.318, 0.9586, 0.8341], ["H", "2i", 0.3458, 0.8724, 0.3161], ["H", "2i", 0.3669, 0.5803, 0.0186], ["H", "2i", 0.3703, 0.8758, 0.0506], ["O", "2i", 0.1021, 0.1507, 0.9422], ["O", "2i", 0.1844, 0.637, 0.2329], ["O", "2i", 0.2832, 0.9945, 0.5894], ["N", "2i", 0.2619, 0.7139, 0.5427]], "relaxed_in": "r²SCAN+rVV10", "before_relaxation": {"source": "a measured one from the Crystallography Open Database", "space_group": "P-1", "cell": {"a": 6.811, "b": 8.751, "c": 10.066, "alpha": 111.84, "beta": 100.31, "gamma": 91.98}, "sites": [["C", "2i", 0.1236, 0.2938, 0.0352], ["C", "2i", 0.1703, 0.3442, 0.1958], ["C", "2i", 0.1849, 0.2252, 0.2593], ["C", "2i", 0.1972, 0.5115, 0.2867], ["C", "2i", 0.2156, 0.801, 0.3344], ["C", "2i", 0.2244, 0.2679, 0.4094], ["C", "2i", 0.2349, 0.5502, 0.4352], ["C", "2i", 0.2505, 0.4358, 0.4999], ["C", "2i", 0.2559, 0.8435, 0.4978], ["C", "2i", 0.2891, 0.5336, 0.6575], ["C", "2i", 0.2946, 0.7012, 0.6786], ["C", "2i", 0.3166, 0.4912, 0.7794], ["C", "2i", 0.3231, 0.828, 0.815], ["C", "2i", 0.3473, 0.6174, 0.9166], ["C", "2i", 0.3495, 0.7817, 0.9336], ["H", "2i", 0.0965, 0.8531, 0.3106], ["H", "2i", 0.1084, 0.378, 0.9985], ["H", "2i", 0.1672, 0.1124, 0.1975], ["H", "2i", 0.2332, 0.1861, 0.4491], ["H", "2i", 0.3144, 0.3797, 0.7689], ["H", "2i", 0.3244, 0.9396, 0.8265], ["H", "2i", 0.3286, 0.8553, 0.3144], ["H", "2i", 0.3671, 0.5908, 0], ["H", "2i", 0.3695, 0.8641, 0.0283], ["O", "2i", 0.1035, 0.1535, 0.9482], ["O", "2i", 0.1849, 0.6332, 0.2337], ["O", "2i", 0.2819, 0.9882, 0.583], ["N", "2i", 0.2618, 0.7124, 0.5396]]}}, "values": {"formation_energy_eV_per_atom": -0.152, "energy_above_hull_meV_per_atom": 245, "cohesive_energy_eV_per_atom": 5.51, "band_gap_eV": 2.47, "gap_is_direct": false, "least_direct_gap_eV": 2.56, "density_g_per_cm3": 1.62, "volume_Å3_per_atom": 9.21, "magnetic_order": "none", "covalent_groups_of_non_metals_per_formula_unit": {"C15H9NO3": 1}, "dimensions_of_bonding": 0, "is_polar": false, "nearest_neighbours_Å": {"C–H": 1.08, "C–O": 1.22, "C–N": 1.36, "C–C": 1.37}, "neighbours": {"C1": "1 H at 1.10 Å, 1 O at 1.22 Å and 1 C at 1.46 Å (O–C–C 125°)", "C2, C8 and C10": "3 C at 1.39 to 1.46 Å", "C3, C6, C12, C13, C14 and C15": "1 H at 1.08 to 1.09 Å and 2 C at 1.38 to 1.41 Å (C–C–C 117 to 123°)", "C4": "1 O at 1.35 Å and 2 C at 1.37 and 1.40 Å", "C5": "2 H at 1.09 Å (108° apart), 1 O at 1.45 Å and 1 C at 1.52 Å (O–C–C 120°)", "C7 and C11": "2 C at 1.37 to 1.42 Å and 1 N at 1.39 to 1.40 Å", "C9": "1 O at 1.22 Å, 1 N at 1.36 Å and 1 C at 1.52 Å", "H1, H2, H3, H4, H5, H6, H7, H8 and H9": "1 C at 1.08 to 1.10 Å", "O1 and O3": "1 C at 1.22 Å", "O2": "2 C at 1.35 and 1.45 Å (119° apart)", "N": "3 C (1 at 1.36, 1 at 1.39 and 1 at 1.40 Å)"}, "lowest_mixture_of_other_formulas": [{"formula": "C", "share_of_atoms": 0.536}, {"formula": "NH3·H2O", "space_group": "Pbca", "share_of_atoms": 0.25, "formation_energy_eV_per_atom": -0.675}, {"formula": "H2O", "space_group": "R-3", "share_of_atoms": 0.214, "formation_energy_eV_per_atom": -1.067, "structure_is_from": "the Materials Project"}], "energy_above_that_mixture_meV_per_atom": 245}, "measured": ["Measured at 203 K: a = 6.811 Å, b = 8.751 Å, c = 10.066 Å, α = 111.84°, β = 100.31° and γ = 91.98° (Acta Crystallographica E, 2007; COD 2213082). The relaxed volume is 5.3% smaller. In the measured cell, the relaxed fractional coordinates put every atom but H within 0.09 Å of its measured place, and every H within 0.24 Å. A measured place of H is often rough, above all where it was found with X-rays, which hardly see H and put it too near the atom that it is bonded to."], "notes_on_the_results": {"notes": ["DFT reaches this structure both by itself and after a learned potential has taken the relaxation's first steps. No distortion of lower symmetry was looked for, except any that an order of spins or orbitals brings, so the crystal may be unstable against one.", "Its volume ends 5% smaller than in the measured structure from which it began. The calculation leaves out thermal and zero-point expansion.", "The strongest bonds, judged by their lengths, form separate C₁₅H₉O₃N groups, and the shortest contact between those is H–H at 2.21 Å. Between atoms other than H it is C–O at 3.14 Å.", "No moments survive from a start with parallel spins.", "The band gap is indirect, from Γ to the zone-boundary point k = (0.5, 0, 0). The least direct gap lies at Γ. Here k is in the reciprocal axes of the conventional cell."]}, "run_times": {"relaxation_and_ground_state": ["The learned potential PET-MAD, first guess at the structure, which DFT may not use (56 atoms): 23 s on 4 vCPUs (Intel Xeon).", "r²SCAN+rVV10 single point, 2 runs (56 atoms, spin-polarised): 7 s (16 k-points) and 7 s (24 k-points) on 16 vCPUs (AMD EPYC).", "r²SCAN+rVV10 relaxation, 5 runs (56 atoms): from 9 s (24 k-points, 2 steps) to 83 s (96 k-points, 2 steps) on 16 vCPUs, summing to 2.5 min.", "r²SCAN+rVV10 single point with band energies, 2 runs (56 atoms, 24 k-points): 9 s (bands at 29 k-points) and 21 s (bands at 107 k-points) on 16 vCPUs (AMD EPYC).", "Together these used 53 vCPU-minutes."]}}